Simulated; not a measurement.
{"formula": "HfFeRuSi", "space_group": "F-43m", "property": "dielectric response", "method": {"name": "r²SCAN perturbation theory, at 0 K", "program": "dft", "known_error": "In our tests against measurements, in r²SCAN, electronic permittivities over 5, in transition metals' compounds, were typically 16% too high (12 crystals), and static ones over 40 were from 6 to 130% too high, the largest worst (8, mostly measured at room temperature)."}, "notes": ["In our tests on crystals that have gaps under 1.5 eV and no Pb or Bi, the electronic permittivity was up to 40% off.", "The indices and the reflectance, at normal incidence, hold well below the gap and above the vibrations, and the polarisability is by Clausius and Mossotti's relation.", "The listed frequencies are harmonic, at Γ and transverse, with each degenerate set given once. Stability away from Γ wasn't calculated.", "The static permittivity is for a cell that keeps its shape, so it leaves out any part from a piezoelectric strain.", "The values leave out spin–orbit coupling.", "The remaining notes are on the crystal's structure and ground state.", "r²SCAN puts the magnetic metals Cr, Fe and Co too low in energy beside many of their compounds, so one that has been made can seem unstable, most of all where that element is among its competing phases.", "In an intermetallic compound, boride, carbide or silicide of a transition metal, the gap in r²SCAN can be too wide as well as too narrow."], "caution": "Some of these results are doubtful; see the notes after them.", "structure": {"cell": {"a": 6.019}, "sites": [["Hf", "4a", 0, 0, 0], ["Fe", "4c", 0.25, 0.25, 0.25], ["Ru", "4d", 0.75, 0.75, 0.75], ["Si", "4b", 0.5, 0.5, 0.5]], "relaxed_in": "r²SCAN", "starting_structure": "a calculated one from the Open Quantum Materials Database"}, "values": {"static_permittivity": 49.0, "electronic_permittivity": 25.3, "ionic_permittivity": 23.7, "refractive_index": 5.03, "principal_refractive_indices": [5.026, 5.026, 5.026], "birefringence": 0.0, "reflectance_below_the_gap": 0.446, "electronic_polarisability_Å3_per_formula_unit": 11.6, "static_permittivity_tensor": [[49.0, 0, 0], [0, 49.0, 0], [0, 0, 49.0]], "electronic_permittivity_tensor": [[25.3, 0, 0], [0, 25.3, 0], [0, 0, 25.3]], "born_charges_e": [{"site": "Hf", "mean": 5.47}, {"site": "Fe", "mean": -4.55}, {"site": "Ru", "mean": -5.26}, {"site": "Si", "mean": 4.34}], "infrared_active_frequencies_cm-1": [217, 265, 272], "permittivity_that_each_adds": [14.2, 8.91, 0.66], "other_optical_frequencies_cm-1": [], "highest_polar_longitudinal_frequency_cm-1": 338}, "ground_state": {"method": "r²SCAN", "program": "dft", "energy_above_hull_meV_per_atom": 198, "magnetic_order": "none"}, "notes_on_the_results": {"notes": ["The k-mesh may be coarse for the vibrations. It wasn't refined further, since a small error in their forces would change the static permittivity by under 4%.", "The least direct gap is only 0.63 eV in r²SCAN, whose gaps are usually too narrow, so the electronic permittivity and the figures that grow with it may be too large. In our tests r²SCAN's ε∞ was 7% above measurement in GaAs, but 29% in Cu₂O, whose band edge has d states.", "Of the 23.7 that the ions add to the mean permittivity, 14.2 comes from the vibration at 217 cm⁻¹ (kinetic energy 47% Hf, 34% Ru and 19% Fe) and 8.91 from that at 265 cm⁻¹ (73% Si and 21% Fe). The polar vibrations' mean frequency, weighted by what each adds and taken over inverse squares, is 233 cm⁻¹.", "The lowest optical vibration's kinetic energy is 47% Hf, 34% Ru and 19% Fe, and the highest one's 44% Fe, 36% Ru and 19% Si."]}, "run_times": {"this_property": ["r²SCAN DFPT Γ-point phonons, permittivity and Born charges with their ground state (4 atoms, 9×9×9 k-mesh, 12×12×12 k-mesh for the density and further k-points of its own for the field's response): 32 s on 4 vCPUs (AMD EPYC)."]}}